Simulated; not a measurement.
{"material": "VCoSi on Ge(001)", "family": "metallic compounds on silicon and germanium", "design": {"semiconductor": "Ge", "face": "(001)", "contact": "VCoSi"}, "name": "VCoSi on Ge(001)", "semiconductor": "Ge", "semiconductor_face": "(001)", "contact": "VCoSi", "contact_structure": "relaxed from COD 8102916", "contact_space_group": "Pnma", "spin": "none, so any magnetic order is left out", "terminating_element": null, "segregated_element": null, "method": "Periodic cells of alternating semiconductor and contact, each with two interfaces and its own orientation of the contact, which takes the strain. The learned potential PET-MAD chose each cell's endings and arrangement. Our DFT code then relaxed all but the semiconductor's middle in r²SCAN (PAW, 480 eV). A barrier joins r²SCAN's Fermi level to the bulk's HSE06 band edges through the electrostatic potential in that middle, with spin–orbit coupling in the valence edge. It and the interface energy are means of the cell's two interfaces. The interface energy is against the bulk semiconductor and the strained contact, whose strain energy is the learned potential's, at the chemical potentials given, which are in the middle of any range that is left free, and against the pure element for any added atoms. That with no reservoir has each cell at the potentials that favour it least, of those that the two crystals allow. A relaxation has settled once its forces are under 0.12 eV/Å and the next step promises under 0.03 eV, or once they are under 0.35 eV/Å and two steps have gained under 0.03 eV.", "check_against_measurements": {"summary": "This method failed its comparison with measurements on such contacts. Against published barriers of 12 compound contacts on Si and Ge, half of them sputtered nitrides and most with one reading, it was 0.30 eV off (root mean square). The difference between two contacts was 0.36 eV off, which is worse than the 0.26 eV of predicting none, and had the right sign in only 7 of 18 pairs that differ by 0.2 eV or more. Three of the nitrides, including the worst miss, had an amorphous layer at the interface, which the calculation lacks, but it fails without them too. SiGe and interface energies are unchecked. So these values are this method's, and aren't known to be a real contact's.", "properties": {}}, "known_limit": "In the comparison with measurements, six of the seven contacts on Ge whose electron barriers were calculated under 0.35 eV measure 0.49 to 0.60 eV. So a low calculated electron barrier on Ge, or a high one for holes, is probably not a real contact's.", "notes": ["every interface is clean and at 0 K; the search lets the outer 3 to 4 Å of each crystal mix, which for a reactive metal can take up most or all of the contact, as that may be only 11 Å thick", "the search is short and can miss the lowest arrangement, and the barriers have no image lowering or band bending", "the k-mesh is shifted to leave out the zone's centre, so states at a band's very edge aren't sampled; a negative barrier means that the Fermi level lies in the band, and its size is rough", "VASP supplied the band edges' small steps from the k-mesh to the true extrema, and the spin–orbit shift"], "caution": "Some of these results are doubtful; see the notes after them.", "electron_barrier_eV": 0.53, "hole_barrier_eV": 0.12, "hse06_band_gap_eV": 0.65, "interface_energy_J_per_m2": 1.74, "interface_energy_with_no_reservoir_J_per_m2": 2.09, "values_are": "means over the cells", "cells_without_a_result": 0, "barrier_standard_error_eV": 0.08, "barrier_standard_error_is": "from the 0.14 eV by which such a contact's cells usually scatter", "chemical_potentials_against_the_elements_eV": {"Ge": 0.0, "V": -0.55, "Co": -0.55, "Si": -0.55}, "cells": [{"contact_face": "(011)", "contact_strains_percent": [5.2, 1.6], "area_angstrom2": 96.6, "formula": "Co33Ge89Si32V36", "electron_barrier_eV": 0.55, "hole_barrier_eV": 0.1, "interface_energy_J_per_m2": 1.61, "rough_electron_barriers_at_the_semiconductors_upper_and_lower_faces_from_the_field_in_its_middle_eV": [0.36, 0.75], "depth_of_the_deepest_atom_whose_bonding_differs_from_the_bulks_angstrom": 4.5, "k_mesh": [4, 2, 1], "largest_force_eV_per_angstrom": 0.119, "relaxation_settled": true, "thickest_mixed_layer_angstrom": 0.4, "contact_atoms": 101, "contact_atoms_over_3.6_angstrom_from_the_semiconductors": 59, "structure_from_the_learned_potential": {"lattice_angstrom": [[8.027, 0.0, 0.0], [0.0, 12.04, 0.0], [-4.432, -4.503, 33.397]], "species": ["V", "V", "V", "V", "Co", "Co", "Co", "Co", "Si", "Si", "Si", "Si", "Si", "Si", "Si", "Si", "Co", "Co", "Co", "Co", "V", "V", "V", "V", "V", "V", "V", "V", "Ge", "Ge", "Ge", "Ge", "Ge", "Ge", "Ge", "Ge", "Co", "Ge", "Ge", "Ge", "Ge", "Ge", "Ge", "Ge", "Ge", "Ge", "Ge", "Ge", "Ge", "Ge", "Ge", "Ge", "Ge", "Ge", "Ge", "Ge", "Ge", "Ge", "Ge", "Ge", "Ge", "Ge", "Ge", "Ge", "Ge", "Ge", "Ge", "Ge", "Ge", "Ge", "Ge", "Ge", "Ge", "Ge", "Ge", "Ge", "Ge", "Ge", "Ge", "Ge", "Ge", "Ge", "Ge", "Ge", "Ge", "Ge", "Ge", "Ge", "Ge", "Ge", "Ge", "Ge", "Ge", "Ge", "Ge", "Ge", "Ge", "Ge", "Ge", "Ge", "Ge", "Ge", "Ge", "Ge", "Ge", "Ge", "Ge", "Ge", "Ge", "Ge", "Ge", "Ge", "Ge", "Ge", "Ge", "Ge", "Ge", "Ge", "V", "V", "V", "V", "Co", "Co", "Co", "Co", "Si", "Si", "Si", "Si", "Si", "Si", "Si", "Si", "Co", "Co", "Co", "Co", "V", "V", "V", "V", "V", "V", "V", "V", "Co", "Co", "Co", "Co", "Si", "Si", "Si", "Si", "Si", "Si", "Si", "Si", "Co", "Co", "Co", "Co", "V", "V", "V", "V", "V", "V", "V", "V", "Co", "Co", "Co", "Co", "Si", "Si", "Si", "Si", "Si", "Si", "Si", "Si", "Co", "Co", "Co", "Co", "V", "V", "V", "V"], "cartesian_positions_angstrom": [[2.79, 11.212, -13.074], [6.795, 7.808, -13.11], [6.84, 1.849, -13.001], [2.802, 5.123, -12.972], [1.386, 8.904, -12.299], [5.383, 10.161, -12.304], [1.349, 2.812, -12.255], [5.326, 4.132, -12.274], [4.993, 0.333, -12.159], [0.966, 6.725, -12.141], [0.885, 0.569, -12.128], [4.888, 6.363, -12.165], [7.403, 9.585, -11.522], [3.439, 9.422, -11.516], [7.328, 3.721, -11.329], [3.368, 3.201, -11.267], [3.0, 7.181, -11.073], [2.972, 0.959, -11.134], [6.956, -0.172, -11.035], [6.987, 5.961, -11.374], [5.551, 2.17, -10.629], [1.467, 4.779, -10.816], [5.46, 8.178, -10.625], [1.429, 10.777, -10.606], [4.185, 11.33, -10.054], [8.314, 7.841, -9.902], [8.41, 1.911, -10.156], [4.287, 5.1, -10.075], [7.078, 10.23, -9.267], [5.981, 3.657, -8.568], [2.741, 9.007, -9.258], [2.117, 6.281, -8.996], [2.115, 0.528, -8.826], [1.867, 3.572, -8.59], [6.438, 6.217, -9.156], [6.25, 0.63, -8.768], [4.228, 7.214, -8.744], [8.177, 0.09, -7.192], [3.925, 3.932, -7.168], [8.556, 7.976, -7.167], [4.104, -0.023, -7.322], [7.965, 3.973, -7.067], [6.018, 8.48, -7.862], [3.186, 8.057, -6.802], [4.025, 1.933, -5.731], [3.991, 5.971, -5.705], [4.0, 10.087, -5.687], [0.003, 2.0, -5.631], [0.005, 6.04, -5.697], [0.044, 10.032, -5.743], [6.02, 10.033, -4.257], [6.02, 2.007, -4.257], [6.02, 6.02, -4.257], [2.007, 10.033, -4.257], [2.007, 2.007, -4.257], [2.007, 6.02, -4.257], [6.02, 12.04, -2.838], [6.02, 4.013, -2.838], [6.02, 8.027, -2.838], [2.007, 12.04, -2.838], [2.007, 4.013, -2.838], [2.007, 8.027, -2.838], [0.0, 8.027, -1.419], [0.0, 0.0, -1.419], [0.0, 4.013, -1.419], [4.013, 8.027, -1.419], [4.013, 0.0, -1.419], [4.013, 4.013, -1.419], [0.0, 10.033, 0.0], [0.0, 2.007, 0.0], [0.0, 6.02, 0.0], [4.013, 10.033, 0.0], [4.013, 2.007, 0.0], [4.013, 6.02, 0.0], [2.007, 6.02, 1.419], [2.007, 10.033, 1.419], [2.007, 2.007, 1.419], [6.02, 6.02, 1.419], [6.02, 10.033, 1.419], [6.02, 2.007, 1.419], [2.007, 8.027, 2.838], [2.007, 12.04, 2.838], [2.007, 4.013, 2.838], [6.02, 8.027, 2.838], [6.02, 12.04, 2.838], [6.02, 4.013, 2.838], [4.013, 4.013, 4.257], [4.013, 8.027, 4.257], [4.013, 0.0, 4.257], [8.027, 4.013, 4.257], [8.027, 8.027, 4.257], [8.027, 0.0, 4.257], [4.01, 6.038, 5.692], [3.947, 10.026, 5.665], [4.078, 2.012, 5.703], [7.958, 6.026, 5.666], [8.022, 10.014, 5.69], [8.091, 2.0, 5.701], [1.943, 6.06, 7.025], [5.957, 9.986, 7.028], [2.082, 1.948, 7.153], [6.098, 2.059, 7.153], [1.984, 9.996, 7.172], [5.998, 6.049, 7.177], [1.934, 4.054, 8.458], [5.955, 11.991, 8.459], [2.048, 7.943, 8.614], [6.059, 8.104, 8.618], [2.01, 11.974, 8.668], [6.019, 4.068, 8.674], [3.937, 10.967, 9.922], [7.946, 5.071, 9.928], [7.845, 11.576, 9.968], [3.828, 4.462, 9.971], [0.042, 8.684, 9.975], [4.051, 7.353, 9.976], [5.276, 1.14, 10.671], [1.276, 2.858, 10.675], [5.604, 3.434, 11.388], [1.59, 0.56, 11.385], [1.379, 6.673, 11.463], [5.393, 9.357, 11.459], [3.929, 5.766, 11.853], [7.945, 10.269, 11.849], [3.998, 11.737, 12.075], [-0.013, 4.294, 12.076], [3.554, 2.031, 12.154], [7.573, 1.964, 12.151], [7.46, 8.027, 12.2], [3.444, 8.009, 12.2], [6.03, 5.299, 12.814], [2.012, 10.738, 12.816], [6.134, 11.224, 12.827], [2.12, 4.809, 12.836], [5.493, 7.453, 13.064], [1.478, 8.585, 13.068], [5.626, 1.371, 13.083], [1.608, 2.622, 13.091], [0.192, 6.277, 13.793], [4.206, 9.762, 13.793], [0.217, 0.267, 13.822], [4.238, 3.728, 13.814], [3.064, 0.638, 14.272], [7.084, 3.355, 14.272], [7.113, 9.366, 14.309], [3.101, 6.669, 14.312], [5.636, 5.642, 15.004], [5.631, 11.646, 14.99], [1.624, 4.385, 14.998], [1.611, 10.393, 15.008], [5.205, 1.847, 15.193], [5.22, 7.884, 15.198], [1.186, 2.142, 15.199], [1.208, 8.153, 15.201], [3.655, 4.879, 15.94], [3.637, 10.906, 15.94], [7.663, 5.128, 15.937], [7.648, 11.148, 15.948], [7.243, 1.355, 16.08], [7.255, 7.383, 16.078], [3.232, 2.63, 16.061], [3.241, 8.658, 16.086], [5.772, 3.66, 16.807], [5.75, 9.692, 16.817], [1.761, 6.347, 16.808], [1.737, 0.32, 16.812], [0.743, 3.33, 17.348], [0.752, 9.364, 17.345], [4.777, 0.64, 17.339], [4.752, 6.682, 17.343], [7.277, 5.648, 18.055], [7.292, 11.639, 18.072], [3.264, 4.369, 18.055], [3.278, 10.403, 18.072], [6.876, 1.835, 18.216], [6.878, 7.903, 18.198], [2.887, 2.111, 18.18], [2.865, 8.17, 18.214], [5.295, 4.87, 18.954], [5.312, 10.88, 18.989], [1.278, 5.156, 18.953], [1.295, 11.16, 18.989], [0.893, 1.359, 19.108], [0.884, 7.394, 19.108], [4.906, 2.631, 19.111], [4.897, 8.647, 19.14], [7.432, 3.656, 19.805], [7.423, 9.681, 19.882], [3.402, 6.359, 19.816], [3.424, 0.332, 19.851]]}, "structure_relaxed_in_r2scan": {"lattice_angstrom": [[8.027, 0.0, 0.0], [0.0, 12.04, 0.0], [-4.474, -4.528, 33.447]], "species": ["V", "V", "V", "V", "Co", "Co", "Co", "Co", "Si", "Si", "Si", "Si", "Si", "Si", "Si", "Si", "Co", "Co", "Co", "Co", "V", "V", "V", "V", "V", "V", "V", "V", "Ge", "Ge", "Ge", "Ge", "Ge", "Ge", "Ge", "Ge", "Co", "Ge", "Ge", "Ge", "Ge", "Ge", "Ge", "Ge", "Ge", "Ge", "Ge", "Ge", "Ge", "Ge", "Ge", "Ge", "Ge", "Ge", "Ge", "Ge", "Ge", "Ge", "Ge", "Ge", "Ge", "Ge", "Ge", "Ge", "Ge", "Ge", "Ge", "Ge", "Ge", "Ge", "Ge", "Ge", "Ge", "Ge", "Ge", "Ge", "Ge", "Ge", "Ge", "Ge", "Ge", "Ge", "Ge", "Ge", "Ge", "Ge", "Ge", "Ge", "Ge", "Ge", "Ge", "Ge", "Ge", "Ge", "Ge", "Ge", "Ge", "Ge", "Ge", "Ge", "Ge", "Ge", "Ge", "Ge", "Ge", "Ge", "Ge", "Ge", "Ge", "Ge", "Ge", "Ge", "Ge", "Ge", "Ge", "Ge", "Ge", "Ge", "V", "V", "V", "V", "Co", "Co", "Co", "Co", "Si", "Si", "Si", "Si", "Si", "Si", "Si", "Si", "Co", "Co", "Co", "Co", "V", "V", "V", "V", "V", "V", "V", "V", "Co", "Co", "Co", "Co", "Si", "Si", "Si", "Si", "Si", "Si", "Si", "Si", "Co", "Co", "Co", "Co", "V", "V", "V", "V", "V", "V", "V", "V", "Co", "Co", "Co", "Co", "Si", "Si", "Si", "Si", "Si", "Si", "Si", "Si", "Co", "Co", "Co", "Co", "V", "V", "V", "V"], "cartesian_positions_angstrom": [[2.804, 11.239, -13.102], [6.831, 7.843, -13.137], [6.834, 1.862, -13.03], [2.792, 5.155, -13.025], [1.395, 8.91, -12.33], [5.392, 10.206, -12.307], [1.352, 2.835, -12.29], [5.328, 4.167, -12.3], [4.963, 0.366, -12.154], [0.95, 6.728, -12.178], [0.886, 0.59, -12.176], [4.888, 6.4, -12.22], [7.436, 9.637, -11.564], [3.447, 9.436, -11.546], [7.33, 3.74, -11.352], [3.358, 3.248, -11.295], [2.994, 7.196, -11.137], [2.934, 1.021, -11.153], [6.968, -0.121, -11.09], [6.963, 5.974, -11.408], [5.54, 2.222, -10.635], [1.466, 4.796, -10.81], [5.516, 8.195, -10.71], [1.461, 10.828, -10.624], [4.129, 11.34, -10.048], [8.322, 7.875, -9.962], [8.484, 1.968, -10.188], [4.354, 5.126, -10.115], [7.146, 10.243, -9.294], [5.927, 3.663, -8.567], [2.653, 9.034, -9.296], [2.207, 6.295, -9.036], [2.084, 0.555, -8.785], [1.815, 3.582, -8.565], [6.444, 6.268, -9.181], [6.287, 0.685, -8.819], [4.228, 7.353, -8.869], [8.149, 0.08, -7.178], [3.873, 3.922, -7.145], [8.659, 8.02, -7.15], [4.103, -0.044, -7.342], [7.903, 3.991, -7.051], [6.011, 8.512, -7.931], [3.256, 7.991, -6.818], [4.035, 1.908, -5.739], [3.981, 5.926, -5.666], [3.999, 10.062, -5.695], [0.0, 2.006, -5.634], [0.012, 6.064, -5.701], [0.042, 10.024, -5.732], [6.02, 10.033, -4.257], [6.02, 2.007, -4.257], [6.02, 6.02, -4.257], [2.007, 10.033, -4.257], [2.007, 2.007, -4.257], [2.007, 6.02, -4.257], [6.02, 12.04, -2.838], [6.02, 4.013, -2.838], [6.02, 8.027, -2.838], [2.007, 12.04, -2.838], [2.007, 4.013, -2.838], [2.007, 8.027, -2.838], [0.0, 8.027, -1.419], [0.0, 0.0, -1.419], [0.0, 4.013, -1.419], [4.013, 8.027, -1.419], [4.013, 0.0, -1.419], [4.013, 4.013, -1.419], [0.0, 10.033, 0.0], [0.0, 2.007, 0.0], [0.0, 6.02, 0.0], [4.013, 10.033, 0.0], [4.013, 2.007, 0.0], [4.013, 6.02, 0.0], [2.007, 6.02, 1.419], [2.007, 10.033, 1.419], [2.007, 2.007, 1.419], [6.02, 6.02, 1.419], [6.02, 10.033, 1.419], [6.02, 2.007, 1.419], [2.007, 8.027, 2.838], [2.007, 12.04, 2.838], [2.007, 4.013, 2.838], [6.02, 8.027, 2.838], [6.02, 12.04, 2.838], [6.02, 4.013, 2.838], [4.013, 4.013, 4.257], [4.013, 8.027, 4.257], [4.013, 0.0, 4.257], [8.027, 4.013, 4.257], [8.027, 8.027, 4.257], [8.027, 0.0, 4.257], [4.014, 6.043, 5.682], [3.952, 10.03, 5.66], [4.088, 2.01, 5.702], [7.967, 6.023, 5.66], [8.028, 10.009, 5.682], [8.101, 2.003, 5.702], [1.955, 6.079, 7.015], [5.968, 9.97, 7.015], [2.099, 1.964, 7.147], [6.113, 2.045, 7.147], [1.986, 10.011, 7.16], [6.0, 6.038, 7.157], [2.007, 4.078, 8.441], [6.02, 11.97, 8.441], [2.037, 7.964, 8.61], [6.05, 8.083, 8.61], [2.062, 11.995, 8.657], [6.075, 4.054, 8.654], [4.018, 11.011, 9.892], [8.033, 5.028, 9.892], [7.912, 11.518, 9.959], [3.902, 4.527, 9.956], [0.026, 8.636, 9.993], [4.039, 7.404, 9.993], [5.206, 1.191, 10.64], [1.195, 2.81, 10.641], [5.607, 3.433, 11.441], [1.596, 0.566, 11.437], [1.366, 6.65, 11.501], [5.38, 9.384, 11.499], [3.927, 5.759, 11.861], [7.939, 10.278, 11.859], [3.987, 11.757, 12.062], [-0.024, 4.281, 12.062], [3.581, 2.027, 12.232], [7.596, 1.97, 12.231], [7.487, 8.035, 12.243], [3.472, 8.003, 12.243], [6.052, 5.308, 12.836], [2.034, 10.733, 12.837], [6.118, 11.242, 12.845], [2.108, 4.793, 12.849], [5.522, 7.449, 13.079], [1.509, 8.591, 13.083], [5.648, 1.387, 13.108], [1.633, 2.608, 13.11], [0.2, 6.272, 13.806], [4.209, 9.767, 13.808], [0.232, 0.247, 13.833], [4.253, 3.749, 13.828], [3.054, 0.629, 14.301], [7.068, 3.367, 14.301], [7.111, 9.378, 14.323], [3.096, 6.662, 14.324], [5.609, 5.659, 15.019], [5.601, 11.652, 15.003], [1.592, 4.383, 15.007], [1.587, 10.381, 15.02], [5.18, 1.849, 15.206], [5.196, 7.894, 15.204], [1.162, 2.143, 15.208], [1.181, 8.147, 15.208], [3.623, 4.886, 15.96], [3.61, 10.901, 15.964], [7.633, 5.138, 15.96], [7.623, 11.149, 15.971], [7.219, 1.353, 16.103], [7.226, 7.387, 16.106], [3.208, 2.639, 16.087], [3.213, 8.655, 16.111], [5.734, 3.67, 16.82], [5.719, 9.696, 16.833], [1.723, 6.343, 16.83], [1.707, 0.318, 16.827], [0.725, 3.336, 17.363], [0.74, 9.361, 17.363], [4.76, 0.646, 17.356], [4.74, 6.691, 17.355], [7.254, 5.659, 18.078], [7.263, 11.644, 18.094], [3.238, 4.371, 18.073], [3.248, 10.394, 18.091], [6.847, 1.844, 18.226], [6.853, 7.912, 18.221], [2.853, 2.11, 18.198], [2.828, 8.162, 18.231], [5.266, 4.881, 18.98], [5.278, 10.888, 19.005], [1.247, 5.158, 18.994], [1.264, 11.151, 19.014], [0.856, 1.356, 19.127], [0.852, 7.395, 19.158], [4.878, 2.637, 19.132], [4.86, 8.653, 19.161], [7.377, 3.663, 19.816], [7.37, 9.68, 19.917], [3.361, 6.362, 19.833], [3.381, 0.333, 19.879]]}}, {"contact_face": "(001)", "contact_strains_percent": [-0.9, -6.4], "area_angstrom2": 96.6, "formula": "Co44Ge112Si40V40", "electron_barrier_eV": 0.53, "hole_barrier_eV": 0.12, "interface_energy_J_per_m2": 1.7, "rough_electron_barriers_at_the_semiconductors_upper_and_lower_faces_from_the_field_in_its_middle_eV": [0.47, 0.6], "k_mesh": [4, 4, 1], "largest_force_eV_per_angstrom": 0.082, "relaxation_settled": true, "thickest_mixed_layer_angstrom": 0.4, "contact_atoms": 124, "contact_atoms_over_3.6_angstrom_from_the_semiconductors": 84, "structure_from_the_learned_potential": {"lattice_angstrom": [[4.013, 8.027, 0.0], [-8.027, 8.027, 0.0], [1.905, -4.002, 40.513]], "species": ["Si", "Si", "Si", "Si", "Si", "V", "V", "V", "V", "V", "V", "V", "V", "V", "V", "Si", "Si", "Si", "Si", "Si", "Co", "Co", "Co", "Co", "Co", "Co", "Ge", "Co", "Ge", "Ge", "Ge", "Ge", "Ge", "Ge", "Ge", "Ge", "Ge", "Ge", "Ge", "Ge", "Ge", "Ge", "Ge", "Ge", "Ge", "Ge", "Ge", "Ge", "Ge", "Ge", "Ge", "Ge", "Ge", "Ge", "Ge", "Ge", "Ge", "Ge", "Ge", "Ge", "Ge", "Ge", "Ge", "Ge", "Ge", "Ge", "Ge", "Ge", "Ge", "Ge", "Ge", "Ge", "Ge", "Ge", "Ge", "Ge", "Ge", "Ge", "Ge", "Ge", "Ge", "Ge", "Ge", "Ge", "Ge", "Ge", "Ge", "Ge", "Ge", "Ge", "Ge", "Ge", "Ge", "Ge", "Ge", "Ge", "Ge", "Ge", "Ge", "Ge", "Ge", "Ge", "Ge", "Ge", "Ge", "Ge", "Ge", "Ge", "Ge", "Ge", "Ge", "Ge", "Ge", "Ge", "Ge", "Ge", "Ge", "Ge", "Ge", "Ge", "Ge", "Ge", "Ge", "Ge", "Ge", "Ge", "Ge", "Ge", "Ge", "Ge", "Ge", "Ge", "Ge", "Ge", "Co", "Ge", "Co", "Ge", "Ge", "Ge", "Ge", "Co", "Co", "Co", "Co", "Co", "Si", "Si", "Si", "Si", "Si", "V", "V", "V", "V", "V", "V", "V", "V", "V", "V", "Si", "Si", "Si", "Si", "Si", "Co", "Co", "Co", "Co", "Co", "Co", "Co", "Co", "Co", "Co", "Si", "Si", "Si", "Si", "Si", "V", "V", "V", "V", "V", "V", "V", "V", "V", "V", "Si", "Si", "Si", "Si", "Si", "Co", "Co", "Co", "Co", "Co", "Co", "Co", "Co", "Co", "Co", "Si", "Si", "Si", "Si", "Si", "V", "V", "V", "V", "V", "V", "V", "V", "V", "V", "Si", "Si", "Si", "Si", "Si", "Co", "Co", "Co", "Co", "Co", "Co", "Co", "Co", "Co", "Co"], "cartesian_positions_angstrom": [[1.555, 8.768, -15.724], [2.355, 5.566, -15.693], [-3.288, 3.974, -15.679], [-4.874, 10.389, -15.673], [-4.037, 7.209, -15.603], [-1.204, 2.853, -15.503], [3.664, 7.652, -15.475], [-2.751, 9.303, -15.406], [-3.603, 12.448, -15.396], [-1.987, 6.033, -15.353], [0.72, 6.816, -14.407], [-5.688, 8.482, -14.347], [0.102, 10.059, -14.27], [-4.74, 5.292, -14.234], [1.689, 3.665, -14.215], [0.169, 1.673, -14.014], [-2.888, 14.28, -13.991], [-1.33, 7.956, -13.912], [-2.106, 11.258, -13.9], [-0.523, 4.636, -13.903], [2.277, 8.579, -13.602], [2.972, 6.12, -13.565], [-2.588, 4.082, -13.509], [-4.12, 10.248, -13.468], [-3.483, 7.745, -13.331], [-7.491, 7.944, -12.747], [-4.302, 12.254, -12.458], [-1.744, 9.603, -12.428], [-2.438, 5.972, -12.294], [1.132, 5.408, -12.291], [-1.934, 2.334, -12.213], [-6.29, 10.043, -12.214], [0.342, 8.256, -12.138], [-5.319, 6.824, -12.14], [-0.484, 11.751, -12.115], [-3.723, 9.163, -11.391], [-4.378, 14.495, -11.148], [-1.235, 10.032, -10.094], [-1.329, 6.055, -9.945], [-2.194, 14.058, -9.958], [-5.625, 9.968, -9.865], [1.359, 10.102, -9.837], [1.37, 5.992, -9.861], [-1.932, 11.982, -8.642], [-1.924, 8.06, -8.606], [-2.002, 4.08, -8.565], [1.896, 8.077, -8.522], [-6.0, 12.032, -8.529], [-6.045, 7.992, -8.505], [-3.945, 12.053, -7.16], [-3.973, 8.025, -7.163], [3.961, 8.028, -7.134], [-4.004, 4.098, -7.115], [-0.005, 3.925, -7.11], [-0.044, 8.032, -7.026], [-0.011, 1.967, -5.662], [0.001, 5.974, -5.682], [0.0, 10.084, -5.679], [-4.01, 6.066, -5.672], [-4.006, 10.037, -5.714], [-4.011, 14.045, -5.7], [-6.02, 6.02, -4.257], [-6.02, 10.033, -4.257], [2.007, 6.02, -4.257], [-2.007, 2.007, -4.257], [-2.007, 6.02, -4.257], [-2.007, 10.033, -4.257], [-6.02, 8.027, -2.838], [-6.02, 12.04, -2.838], [2.007, 8.027, -2.838], [-2.007, 4.013, -2.838], [-2.007, 8.027, -2.838], [-2.007, 12.04, -2.838], [-4.013, 4.013, -1.419], [-4.013, 8.027, -1.419], [-4.013, 12.04, -1.419], [-8.027, 8.027, -1.419], [0.0, 4.013, -1.419], [0.0, 8.027, -1.419], [-4.013, 6.02, 0.0], [-4.013, 10.033, 0.0], [-4.013, 14.047, 0.0], [0.0, 2.007, 0.0], [0.0, 6.02, 0.0], [0.0, 10.033, 0.0], [-2.007, 2.007, 1.419], [-2.007, 6.02, 1.419], [-2.007, 10.033, 1.419], [-6.02, 6.02, 1.419], [-6.02, 10.033, 1.419], [2.007, 6.02, 1.419], [-2.007, 4.013, 2.838], [-2.007, 8.027, 2.838], [-2.007, 12.04, 2.838], [-6.02, 8.027, 2.838], [-6.02, 12.04, 2.838], [2.007, 8.027, 2.838], [-8.027, 8.027, 4.257], [0.0, 4.013, 4.257], [0.0, 8.027, 4.257], [-4.013, 4.013, 4.257], [-4.013, 8.027, 4.257], [-4.013, 12.04, 4.257], [-0.069, 1.995, 5.698], [-0.009, 6.034, 5.682], [0.022, 10.023, 5.711], [-4.022, 6.034, 5.656], [-4.002, 10.024, 5.721], [-3.983, 14.047, 5.644], [2.054, 6.078, 7.038], [-2.001, 14.05, 7.081], [-6.084, 9.968, 7.084], [-2.05, 6.031, 7.09], [-1.956, 9.994, 7.167], [1.978, 10.042, 7.238], [1.91, 4.025, 8.354], [-1.903, 12.061, 8.513], [-6.117, 7.982, 8.573], [-2.048, 4.104, 8.62], [-1.973, 7.962, 8.63], [2.026, 7.98, 8.645], [-4.065, 11.943, 9.605], [0.037, 4.713, 9.804], [-4.1, 7.899, 9.952], [0.039, 7.303, 9.996], [-4.023, 4.196, 10.155], [-8.004, 8.022, 10.181], [-3.765, 10.04, 11.075], [-4.148, 13.788, 11.134], [-3.591, 6.43, 11.89], [-2.487, 2.746, 12.007], [-0.23, 3.726, 12.028], [-1.521, 10.346, 12.134], [0.71, 8.461, 12.207], [-4.115, 4.303, 12.47], [-7.208, 8.732, 12.56], [-4.794, 8.35, 12.566], [1.812, 5.922, 12.617], [-5.497, 10.817, 12.665], [-2.327, 13.285, 12.758], [-1.317, 6.838, 12.831], [-0.118, 5.16, 13.826], [0.531, 2.598, 13.887], [-1.039, 8.893, 13.874], [-6.558, 7.137, 14.031], [-1.748, 11.501, 14.08], [-2.339, 4.771, 14.117], [-3.148, 8.24, 14.152], [-1.48, 1.663, 14.254], [-4.621, 14.552, 14.36], [-3.86, 11.232, 14.398], [-4.507, 5.962, 14.551], [1.214, 7.582, 14.608], [0.429, 10.77, 14.67], [-5.308, 9.195, 14.742], [2.121, 4.403, 14.812], [-1.651, 6.786, 15.66], [-3.177, 13.182, 15.795], [-0.003, 0.438, 15.796], [-0.852, 3.601, 15.803], [-2.425, 9.963, 15.892], [0.456, 5.687, 16.018], [-0.318, 8.842, 16.038], [-6.777, 10.526, 16.115], [-1.091, 12.069, 16.134], [-5.944, 7.26, 16.146], [-3.821, 7.869, 16.407], [-2.995, 4.654, 16.406], [1.797, 9.472, 16.465], [2.588, 6.286, 16.486], [-4.64, 11.05, 16.548], [-5.049, 5.784, 17.446], [-5.882, 9.019, 17.449], [1.34, 4.244, 17.436], [0.54, 7.391, 17.42], [-0.24, 10.564, 17.437], [-4.565, 12.824, 17.839], [2.65, 8.008, 17.856], [-2.176, 3.182, 17.853], [-2.951, 6.387, 17.798], [-3.781, 9.553, 17.896], [-2.491, 11.657, 18.153], [-3.296, 14.906, 18.152], [-0.081, 2.066, 18.15], [-0.868, 5.264, 18.113], [-1.668, 8.462, 18.118], [-5.293, 10.89, 19.28], [1.939, 6.073, 19.286], [1.141, 9.276, 19.298], [-3.686, 4.464, 19.28], [-4.487, 7.64, 19.286], [-1.772, 13.599, 19.558], [-6.573, 8.803, 19.572], [0.648, 3.984, 19.574], [-0.156, 7.19, 19.562], [-0.953, 10.383, 19.565], [-3.877, 13.023, 19.982], [3.355, 8.212, 19.99], [-1.46, 3.392, 19.985], [-2.266, 6.593, 19.959], [-3.059, 9.794, 19.998], [-1.825, 11.866, 20.905], [-6.649, 7.059, 20.904], [0.589, 2.251, 20.938], [-0.222, 5.461, 20.915], [-1.016, 8.657, 20.938], [-3.93, 11.284, 21.33], [-4.74, 14.5, 21.345], [-1.514, 1.665, 21.356], [-2.324, 4.87, 21.342], [-3.128, 8.065, 21.342], [-4.415, 5.984, 21.605], [-5.222, 9.205, 21.627], [2.006, 4.379, 21.634], [1.2, 7.611, 21.626], [0.405, 10.795, 21.619], [-3.207, 13.207, 22.749], [-0.01, 0.365, 22.785], [-0.816, 3.587, 22.796], [-1.614, 6.793, 22.784], [-2.405, 10.001, 22.764], [-1.103, 12.092, 23.018], [-5.934, 7.268, 23.018], [-6.756, 10.478, 23.09], [0.478, 5.679, 23.029], [-0.316, 8.878, 23.086], [-4.648, 11.055, 23.456], [2.569, 6.262, 23.469], [1.784, 9.501, 23.493], [-3.014, 4.64, 23.484], [-3.838, 7.855, 23.468], [-5.072, 5.787, 24.397], [-5.887, 8.974, 24.421], [1.324, 4.211, 24.421], [0.536, 7.379, 24.446], [-0.24, 10.638, 24.422]]}, "structure_relaxed_in_r2scan": {"lattice_angstrom": [[4.013, 8.027, 0.0], [-8.027, 8.027, 0.0], [1.892, -4.02, 40.511]], "species": ["Si", "Si", "Si", "Si", "Si", "V", "V", "V", "V", "V", "V", "V", "V", "V", "V", "Si", "Si", "Si", "Si", "Si", "Co", "Co", "Co", "Co", "Co", "Co", "Ge", "Co", "Ge", "Ge", "Ge", "Ge", "Ge", "Ge", "Ge", "Ge", "Ge", "Ge", "Ge", "Ge", "Ge", "Ge", "Ge", "Ge", "Ge", "Ge", "Ge", "Ge", "Ge", "Ge", "Ge", "Ge", "Ge", "Ge", "Ge", "Ge", "Ge", "Ge", "Ge", "Ge", "Ge", "Ge", "Ge", "Ge", "Ge", "Ge", "Ge", "Ge", "Ge", "Ge", "Ge", "Ge", "Ge", "Ge", "Ge", "Ge", "Ge", "Ge", "Ge", "Ge", "Ge", "Ge", "Ge", "Ge", "Ge", "Ge", "Ge", "Ge", "Ge", "Ge", "Ge", "Ge", "Ge", "Ge", "Ge", "Ge", "Ge", "Ge", "Ge", "Ge", "Ge", "Ge", "Ge", "Ge", "Ge", "Ge", "Ge", "Ge", "Ge", "Ge", "Ge", "Ge", "Ge", "Ge", "Ge", "Ge", "Ge", "Ge", "Ge", "Ge", "Ge", "Ge", "Ge", "Ge", "Ge", "Ge", "Ge", "Ge", "Ge", "Ge", "Ge", "Ge", "Ge", "Ge", "Co", "Ge", "Co", "Ge", "Ge", "Ge", "Ge", "Co", "Co", "Co", "Co", "Co", "Si", "Si", "Si", "Si", "Si", "V", "V", "V", "V", "V", "V", "V", "V", "V", "V", "Si", "Si", "Si", "Si", "Si", "Co", "Co", "Co", "Co", "Co", "Co", "Co", "Co", "Co", "Co", "Si", "Si", "Si", "Si", "Si", "V", "V", "V", "V", "V", "V", "V", "V", "V", "V", "Si", "Si", "Si", "Si", "Si", "Co", "Co", "Co", "Co", "Co", "Co", "Co", "Co", "Co", "Co", "Si", "Si", "Si", "Si", "Si", "V", "V", "V", "V", "V", "V", "V", "V", "V", "V", "Si", "Si", "Si", "Si", "Si", "Co", "Co", "Co", "Co", "Co", "Co", "Co", "Co", "Co", "Co"], "cartesian_positions_angstrom": [[1.564, 8.789, -15.712], [2.375, 5.591, -15.687], [-3.268, 3.998, -15.653], [-4.85, 10.431, -15.661], [-4.032, 7.229, -15.589], [-1.172, 2.882, -15.494], [3.676, 7.698, -15.456], [-2.734, 9.316, -15.411], [-3.564, 12.486, -15.362], [-1.967, 6.074, -15.319], [0.738, 6.842, -14.381], [-5.67, 8.535, -14.367], [0.107, 10.08, -14.269], [-4.747, 5.296, -14.21], [1.679, 3.703, -14.189], [0.184, 1.703, -13.996], [-2.875, 14.342, -13.986], [-1.324, 8.003, -13.893], [-2.075, 11.228, -13.897], [-0.527, 4.666, -13.898], [2.292, 8.608, -13.597], [2.984, 6.138, -13.568], [-2.573, 4.075, -13.487], [-4.119, 10.274, -13.456], [-3.474, 7.743, -13.3], [-7.486, 7.987, -12.708], [-4.31, 12.286, -12.494], [-1.699, 9.63, -12.338], [-2.43, 5.964, -12.274], [1.176, 5.416, -12.272], [-1.992, 2.319, -12.163], [-6.259, 10.062, -12.22], [0.367, 8.269, -12.14], [-5.354, 6.866, -12.132], [-0.48, 11.767, -12.109], [-3.697, 9.21, -11.376], [-4.388, 14.524, -11.138], [-1.225, 9.997, -10.003], [-1.39, 6.037, -9.886], [-2.221, 14.033, -9.958], [-5.661, 9.923, -9.858], [1.346, 10.071, -9.771], [1.262, 5.968, -9.839], [-1.926, 11.974, -8.625], [-1.939, 8.04, -8.555], [-1.999, 4.051, -8.512], [1.88, 8.033, -8.502], [-5.988, 12.022, -8.539], [-6.06, 7.954, -8.489], [-3.946, 12.048, -7.155], [-3.994, 8.024, -7.14], [3.954, 8.007, -7.117], [-4.009, 4.091, -7.089], [0.014, 3.91, -7.096], [-0.044, 8.013, -6.994], [-0.014, 1.958, -5.654], [0.005, 5.959, -5.672], [0.001, 10.077, -5.669], [-4.012, 6.06, -5.659], [-4.011, 10.038, -5.71], [-4.01, 14.031, -5.692], [-6.02, 6.02, -4.257], [-6.02, 10.033, -4.257], [2.007, 6.02, -4.257], [-2.007, 2.007, -4.257], [-2.007, 6.02, -4.257], [-2.007, 10.033, -4.257], [-6.02, 8.027, -2.838], [-6.02, 12.04, -2.838], [2.007, 8.027, -2.838], [-2.007, 4.013, -2.838], [-2.007, 8.027, -2.838], [-2.007, 12.04, -2.838], [-4.013, 4.013, -1.419], [-4.013, 8.027, -1.419], [-4.013, 12.04, -1.419], [-8.027, 8.027, -1.419], [0.0, 4.013, -1.419], [0.0, 8.027, -1.419], [-4.013, 6.02, 0.0], [-4.013, 10.033, 0.0], [-4.013, 14.047, 0.0], [0.0, 2.007, 0.0], [0.0, 6.02, 0.0], [0.0, 10.033, 0.0], [-2.007, 2.007, 1.419], [-2.007, 6.02, 1.419], [-2.007, 10.033, 1.419], [-6.02, 6.02, 1.419], [-6.02, 10.033, 1.419], [2.007, 6.02, 1.419], [-2.007, 4.013, 2.838], [-2.007, 8.027, 2.838], [-2.007, 12.04, 2.838], [-6.02, 8.027, 2.838], [-6.02, 12.04, 2.838], [2.007, 8.027, 2.838], [-8.027, 8.027, 4.257], [0.0, 4.013, 4.257], [0.0, 8.027, 4.257], [-4.013, 4.013, 4.257], [-4.013, 8.027, 4.257], [-4.013, 12.04, 4.257], [-0.065, 1.992, 5.689], [-0.005, 6.034, 5.685], [0.017, 10.022, 5.706], [-4.019, 6.034, 5.654], [-3.996, 10.024, 5.726], [-3.992, 14.044, 5.629], [2.063, 6.065, 7.034], [-2.011, 14.047, 7.054], [-6.08, 9.966, 7.062], [-2.046, 6.035, 7.086], [-1.95, 9.996, 7.174], [1.977, 10.035, 7.217], [1.922, 4.006, 8.34], [-1.922, 12.082, 8.509], [-6.132, 7.974, 8.535], [-2.055, 4.097, 8.602], [-1.971, 7.964, 8.64], [2.025, 7.974, 8.62], [-4.075, 11.911, 9.621], [0.043, 4.686, 9.77], [-4.12, 7.815, 9.914], [0.052, 7.269, 9.964], [-4.037, 4.352, 10.122], [-8.005, 7.998, 10.145], [-3.725, 10.003, 11.088], [-4.163, 13.776, 11.117], [-3.562, 6.435, 11.882], [-2.504, 2.753, 12.052], [-0.253, 3.741, 12.014], [-1.451, 10.388, 12.086], [0.705, 8.465, 12.165], [-4.098, 4.326, 12.465], [-7.17, 8.723, 12.509], [-4.761, 8.349, 12.498], [1.816, 5.942, 12.612], [-5.513, 10.79, 12.633], [-2.328, 13.291, 12.73], [-1.303, 6.847, 12.834], [-0.096, 5.17, 13.818], [0.538, 2.599, 13.866], [-1.022, 8.919, 13.856], [-6.532, 7.155, 13.99], [-1.744, 11.517, 14.042], [-2.328, 4.792, 14.148], [-3.148, 8.263, 14.134], [-1.466, 1.663, 14.244], [-4.592, 14.58, 14.32], [-3.85, 11.251, 14.354], [-4.499, 5.987, 14.504], [1.222, 7.587, 14.569], [0.44, 10.789, 14.647], [-5.282, 9.216, 14.741], [2.127, 4.412, 14.795], [-1.661, 6.805, 15.637], [-3.19, 13.191, 15.75], [-0.015, 0.423, 15.788], [-0.86, 3.598, 15.777], [-2.436, 9.968, 15.85], [0.455, 5.696, 16.004], [-0.315, 8.853, 16.015], [-6.782, 10.526, 16.092], [-1.097, 12.086, 16.095], [-5.942, 7.265, 16.105], [-3.815, 7.859, 16.398], [-3.007, 4.681, 16.404], [1.794, 9.481, 16.44], [2.594, 6.297, 16.454], [-4.642, 11.066, 16.515], [-5.052, 5.798, 17.422], [-5.875, 9.021, 17.418], [1.347, 4.252, 17.403], [0.549, 7.405, 17.399], [-0.242, 10.584, 17.401], [-4.563, 12.833, 17.816], [2.648, 8.016, 17.843], [-2.178, 3.193, 17.83], [-2.95, 6.399, 17.801], [-3.776, 9.562, 17.861], [-2.483, 11.673, 18.126], [-3.287, 14.914, 18.125], [-0.079, 2.075, 18.13], [-0.86, 5.273, 18.1], [-1.656, 8.478, 18.096], [-5.281, 10.901, 19.262], [1.948, 6.082, 19.277], [1.149, 9.296, 19.29], [-3.675, 4.477, 19.27], [-4.479, 7.662, 19.281], [-1.769, 13.609, 19.54], [-6.577, 8.812, 19.551], [0.652, 3.99, 19.554], [-0.153, 7.2, 19.545], [-0.953, 10.396, 19.544], [-3.874, 13.027, 19.972], [3.355, 8.218, 19.984], [-1.456, 3.394, 19.974], [-2.262, 6.602, 19.961], [-3.059, 9.807, 19.982], [-1.825, 11.874, 20.902], [-6.649, 7.067, 20.898], [0.586, 2.257, 20.935], [-0.221, 5.465, 20.911], [-1.016, 8.669, 20.93], [-3.932, 11.289, 21.33], [-4.74, 14.5, 21.344], [-1.517, 1.667, 21.361], [-2.321, 4.87, 21.339], [-3.129, 8.077, 21.344], [-4.42, 5.984, 21.591], [-5.235, 9.212, 21.614], [1.994, 4.372, 21.63], [1.193, 7.607, 21.617], [0.396, 10.798, 21.612], [-3.214, 13.21, 22.758], [-0.017, 0.36, 22.794], [-0.827, 3.586, 22.808], [-1.617, 6.794, 22.785], [-2.408, 10.008, 22.77], [-1.104, 12.1, 23.028], [-5.932, 7.271, 23.013], [-6.761, 10.48, 23.097], [0.478, 5.681, 23.033], [-0.316, 8.882, 23.085], [-4.649, 11.057, 23.469], [2.57, 6.269, 23.482], [1.782, 9.5, 23.51], [-3.014, 4.66, 23.494], [-3.839, 7.862, 23.478], [-5.063, 5.798, 24.41], [-5.886, 8.976, 24.433], [1.322, 4.215, 24.432], [0.54, 7.389, 24.449], [-0.235, 10.643, 24.429]]}}, {"contact_face": "(001)", "contact_strains_percent": [-3.2, -4.2], "area_angstrom2": 96.6, "formula": "Co54Ge95Si50V50", "electron_barrier_eV": 0.51, "hole_barrier_eV": 0.15, "interface_energy_J_per_m2": 1.9, "rough_electron_barriers_at_the_semiconductors_upper_and_lower_faces_from_the_field_in_its_middle_eV": [0.56, 0.45], "k_mesh": [6, 2, 1], "largest_force_eV_per_angstrom": 0.107, "relaxation_settled": true, "thickest_mixed_layer_angstrom": 0.4, "contact_atoms": 154, "contact_atoms_over_3.6_angstrom_from_the_semiconductors": 115, "structure_from_the_learned_potential": {"lattice_angstrom": [[4.013, 4.013, 0.0], [-12.04, 12.04, 0.0], [4.374, -2.872, 39.806]], "species": ["Co", "Co", "Co", "Co", "Co", "Si", "Si", "Si", "Si", "Si", "V", "V", "V", "V", "V", "V", "V", "V", "V", "V", "Si", "Si", "Si", "Si", "Si", "Co", "Co", "Co", "Co", "Co", "Co", "Ge", "Ge", "Ge", "Ge", "Co", "Ge", "Ge", "Ge", "Ge", "Ge", "Ge", "Ge", "Ge", "Ge", "Ge", "Ge", "Ge", "Ge", "Ge", "Ge", "Ge", "Ge", "Ge", "Ge", "Ge", "Ge", "Ge", "Ge", "Ge", "Ge", "Ge", "Ge", "Ge", "Ge", "Ge", "Ge", "Ge", "Ge", "Ge", "Ge", "Ge", "Ge", "Ge", "Ge", "Ge", "Ge", "Ge", "Ge", "Ge", "Ge", "Ge", "Ge", "Ge", "Ge", "Ge", "Ge", "Ge", "Ge", "Ge", "Ge", "Ge", "Ge", "Ge", "Ge", "Ge", "Ge", "Ge", "Ge", "Ge", "Ge", "Ge", "Ge", "Ge", "Ge", "Ge", "Ge", "Ge", "Ge", "Ge", "Ge", "Ge", "Ge", "Ge", "Ge", "Ge", "Ge", "Ge", "Ge", "Ge", "Ge", "Co", "Ge", "Ge", "Ge", "Ge", "Ge", "Ge", "Co", "Co", "Co", "Co", "Co", "Co", "Si", "Si", "Si", "Si", "Si", "V", "V", "V", "V", "V", "V", "V", "V", "V", "V", "Si", "Si", "Si", "Si", "Si", "Co", "Co", "Co", "Co", "Co", "Co", "Co", "Co", "Co", "Co", "Si", "Si", "Si", "Si", "Si", "V", "V", "V", "V", "V", "V", "V", "V", "V", "V", "Si", "Si", "Si", "Si", "Si", "Co", "Co", "Co", "Co", "Co", "Co", "Co", "Co", "Co", "Co", "Si", "Si", "Si", "Si", "Si", "V", "V", "V", "V", "V", "V", "V", "V", "V", "V", "Si", "Si", "Si", "Si", "Si", "Co", "Co", "Co", "Co", "Co", "Co", "Co", "Co", "Co", "Co", "Si", "Si", "Si", "Si", "Si", "V", "V", "V", "V", "V", "V", "V", "V", "V", "V", "Si", "Si", "Si", "Si", "Si", "Co", "Co", "Co", "Co", "Co"], "cartesian_positions_angstrom": [[-0.493, 5.021, -14.861], [-5.272, 9.856, -14.876], [1.902, 2.633, -14.81], [-7.731, 12.265, -14.802], [-2.916, 7.435, -14.787], [-1.353, 8.94, -14.488], [-6.229, 13.809, -14.412], [1.044, 6.552, -14.432], [-3.74, 11.393, -14.425], [3.443, 4.164, -14.334], [-0.572, 2.548, -14.146], [-5.297, 7.334, -14.154], [-7.83, 9.792, -14.085], [-10.223, 12.212, -14.02], [-3.004, 4.94, -14.044], [1.349, 4.489, -13.129], [-3.382, 9.287, -13.091], [-5.737, 11.8, -13.039], [-0.937, 6.95, -13.036], [-8.247, 14.257, -12.924], [-5.851, 9.35, -12.788], [-1.037, 4.451, -12.688], [-8.201, 11.792, -12.603], [1.311, 2.129, -12.596], [-3.279, 6.882, -12.482], [-5.164, 5.731, -12.397], [-9.735, 10.292, -12.305], [-7.051, 7.552, -12.271], [-2.366, 2.768, -12.223], [-0.431, 0.915, -12.075], [-4.778, 8.066, -11.324], [-3.682, 4.396, -11.242], [-8.014, 9.381, -11.217], [-10.739, 11.853, -11.019], [-4.675, 10.498, -10.989], [-2.075, 8.0, -10.891], [-6.968, 12.979, -10.901], [0.335, 5.328, -10.88], [2.59, 3.162, -10.821], [-2.16, 10.268, -10.366], [-1.267, 2.232, -10.223], [-1.97, 5.877, -9.994], [-6.436, 10.156, -9.362], [2.07, 4.267, -8.64], [-2.018, 8.044, -8.584], [-5.918, 7.92, -8.512], [-10.093, 11.43, -8.53], [-6.164, 12.776, -8.502], [-1.851, 3.969, -8.45], [-4.046, 12.045, -7.199], [-8.122, 12.121, -7.131], [0.026, 7.994, -7.168], [4.027, 4.003, -7.144], [-3.954, 7.991, -7.071], [0.132, 4.024, -7.076], [-7.999, 10.051, -5.724], [-8.079, 14.088, -5.659], [-3.996, 5.971, -5.683], [-4.037, 10.048, -5.7], [0.033, 1.991, -5.696], [0.011, 6.032, -5.676], [-2.007, 10.033, -4.257], [-6.02, 10.033, -4.257], [2.007, 6.02, -4.257], [-2.007, 6.02, -4.257], [-6.02, 14.047, -4.257], [2.007, 2.007, -4.257], [-6.02, 8.027, -2.838], [-6.02, 12.04, -2.838], [-2.007, 4.013, -2.838], [-2.007, 8.027, -2.838], [-10.033, 12.04, -2.838], [2.007, 4.013, -2.838], [0.0, 8.027, -1.419], [-4.013, 8.027, -1.419], [4.013, 4.013, -1.419], [0.0, 4.013, -1.419], [-4.013, 12.04, -1.419], [-8.027, 12.04, -1.419], [-4.013, 6.02, 0.0], [-4.013, 10.033, 0.0], [0.0, 2.007, 0.0], [0.0, 6.02, 0.0], [-8.027, 10.033, 0.0], [-8.027, 14.047, 0.0], [2.007, 6.02, 1.419], [-2.007, 6.02, 1.419], [-6.02, 14.047, 1.419], [2.007, 2.007, 1.419], [-2.007, 10.033, 1.419], [-6.02, 10.033, 1.419], [-2.007, 4.013, 2.838], [-2.007, 8.027, 2.838], [-10.033, 12.04, 2.838], [2.007, 4.013, 2.838], [-6.02, 8.027, 2.838], [-6.02, 12.04, 2.838], [4.013, 4.013, 4.257], [0.0, 4.013, 4.257], [-4.013, 12.04, 4.257], [-8.027, 12.04, 4.257], [0.0, 8.027, 4.257], [-4.013, 8.027, 4.257], [0.01, 2.041, 5.663], [-0.078, 6.014, 5.742], [-8.028, 10.067, 5.679], [-8.007, 14.042, 5.674], [-3.966, 6.0, 5.714], [-4.005, 9.988, 5.692], [1.994, 5.974, 7.042], [-1.973, 9.832, 7.089], [-10.024, 10.216, 7.11], [2.031, 2.099, 7.073], [-6.033, 10.087, 7.115], [-2.059, 6.009, 7.299], [-6.219, 7.909, 8.375], [-5.904, 12.227, 8.539], [-10.364, 12.226, 8.558], [2.435, 4.051, 8.592], [-2.057, 3.728, 8.784], [-1.839, 8.309, 9.167], [-2.326, 5.879, 9.593], [0.198, 2.927, 9.616], [-8.127, 12.688, 9.704], [-4.226, 7.51, 9.724], [-7.32, 10.284, 9.766], [0.298, 6.07, 10.013], [-3.939, 10.968, 10.046], [0.019, 0.607, 10.167], [-5.868, 11.799, 10.935], [1.63, 4.314, 10.904], [-3.107, 9.121, 11.055], [-8.505, 14.42, 11.185], [-1.199, 7.334, 11.192], [-3.432, 4.595, 11.232], [-10.556, 11.588, 11.378], [-1.133, 2.058, 11.501], [-5.771, 6.778, 11.538], [-8.376, 9.243, 11.58], [-1.041, 4.565, 11.728], [-5.816, 9.273, 11.817], [1.378, 2.021, 11.911], [-8.27, 11.657, 12.03], [-3.432, 6.851, 12.053], [0.925, 6.59, 12.823], [-3.774, 11.28, 12.892], [3.454, 4.081, 12.911], [-6.295, 13.732, 12.939], [-1.345, 8.884, 12.996], [1.0, 4.148, 13.114], [-6.182, 11.304, 13.175], [-3.799, 8.923, 13.248], [-8.648, 13.719, 13.318], [-1.395, 6.484, 13.314], [-2.95, 4.97, 13.624], [-0.523, 2.584, 13.61], [-10.198, 12.207, 13.657], [-7.735, 9.78, 13.684], [-5.33, 7.389, 13.702], [-2.945, 7.382, 14.595], [-5.364, 9.777, 14.555], [-7.741, 12.148, 14.574], [1.828, 2.607, 14.522], [-0.505, 4.929, 14.544], [-4.45, 5.858, 15.035], [-6.892, 8.236, 14.997], [-9.298, 10.658, 14.974], [0.328, 1.061, 14.994], [-2.073, 3.426, 14.942], [-2.845, 9.856, 15.345], [-5.287, 12.27, 15.296], [-7.673, 14.703, 15.341], [1.939, 5.046, 15.272], [-0.446, 7.479, 15.349], [-4.875, 7.872, 16.396], [-7.281, 10.262, 16.381], [-9.681, 12.684, 16.353], [-0.076, 3.058, 16.378], [-2.433, 5.438, 16.371], [-2.471, 7.843, 16.743], [-4.877, 10.262, 16.705], [-7.288, 12.666, 16.717], [2.333, 3.041, 16.689], [-0.05, 5.45, 16.701], [-4.958, 5.364, 17.164], [-7.367, 7.77, 17.144], [-9.766, 10.173, 17.13], [-0.151, 0.554, 17.13], [-2.54, 2.958, 17.121], [-3.342, 9.396, 18.039], [-5.746, 11.796, 18.023], [-8.162, 14.213, 18.017], [1.48, 4.575, 18.016], [-0.919, 6.979, 18.036], [-5.829, 6.908, 18.47], [-8.232, 9.309, 18.463], [-10.64, 11.721, 18.432], [-1.01, 2.09, 18.457], [-3.406, 4.496, 18.456], [-3.432, 6.895, 18.809], [-5.831, 9.305, 18.791], [-8.245, 11.708, 18.786], [1.391, 2.079, 18.774], [-1.012, 4.492, 18.782], [-1.418, 8.904, 19.854], [-3.827, 11.313, 19.86], [-6.241, 13.716, 19.835], [3.403, 4.082, 19.834], [0.989, 6.492, 19.84], [-3.818, 8.918, 20.193], [-6.225, 11.316, 20.172], [-8.633, 13.725, 20.166], [1.009, 4.093, 20.168], [-1.41, 6.509, 20.181], [-5.346, 7.391, 20.618], [-7.75, 9.789, 20.608], [-10.157, 12.194, 20.588], [-0.523, 2.571, 20.595], [-2.938, 4.984, 20.608], [-2.949, 7.378, 21.509], [-5.359, 9.787, 21.515], [-7.769, 12.181, 21.483], [1.876, 2.552, 21.491], [-0.539, 4.958, 21.472], [-4.479, 5.855, 21.936], [-6.883, 8.26, 21.938], [-9.298, 10.652, 21.915], [0.352, 1.029, 21.904], [-2.07, 3.433, 21.913], [-2.869, 9.879, 22.278], [-5.266, 12.262, 22.254], [-7.69, 14.688, 22.25], [1.978, 5.036, 22.248], [-0.46, 7.476, 22.253], [-4.874, 7.87, 23.334], [-7.298, 10.264, 23.345], [-9.679, 12.665, 23.301], [-0.046, 3.05, 23.283], [-2.445, 5.461, 23.295], [-2.475, 7.862, 23.665], [-4.892, 10.261, 23.677], [-7.274, 12.666, 23.614], [2.324, 3.019, 23.667], [-0.034, 5.448, 23.597], [-4.963, 5.373, 24.087], [-7.394, 7.797, 24.089], [-9.759, 10.157, 24.07], [-0.134, 0.51, 24.043], [-2.542, 2.958, 24.062]]}, "structure_relaxed_in_r2scan": {"lattice_angstrom": [[4.013, 4.013, 0.0], [-12.04, 12.04, 0.0], [4.369, -2.865, 39.834]], "species": ["Co", "Co", "Co", "Co", "Co", "Si", "Si", "Si", "Si", "Si", "V", "V", "V", "V", "V", "V", "V", "V", "V", "V", "Si", "Si", "Si", "Si", "Si", "Co", "Co", "Co", "Co", "Co", "Co", "Ge", "Ge", "Ge", "Ge", "Co", "Ge", "Ge", "Ge", "Ge", "Ge", "Ge", "Ge", "Ge", "Ge", "Ge", "Ge", "Ge", "Ge", "Ge", "Ge", "Ge", "Ge", "Ge", "Ge", "Ge", "Ge", "Ge", "Ge", "Ge", "Ge", "Ge", "Ge", "Ge", "Ge", "Ge", "Ge", "Ge", "Ge", "Ge", "Ge", "Ge", "Ge", "Ge", "Ge", "Ge", "Ge", "Ge", "Ge", "Ge", "Ge", "Ge", "Ge", "Ge", "Ge", "Ge", "Ge", "Ge", "Ge", "Ge", "Ge", "Ge", "Ge", "Ge", "Ge", "Ge", "Ge", "Ge", "Ge", "Ge", "Ge", "Ge", "Ge", "Ge", "Ge", "Ge", "Ge", "Ge", "Ge", "Ge", "Ge", "Ge", "Ge", "Ge", "Ge", "Ge", "Ge", "Ge", "Ge", "Ge", "Ge", "Co", "Ge", "Ge", "Ge", "Ge", "Ge", "Ge", "Co", "Co", "Co", "Co", "Co", "Co", "Si", "Si", "Si", "Si", "Si", "V", "V", "V", "V", "V", "V", "V", "V", "V", "V", "Si", "Si", "Si", "Si", "Si", "Co", "Co", "Co", "Co", "Co", "Co", "Co", "Co", "Co", "Co", "Si", "Si", "Si", "Si", "Si", "V", "V", "V", "V", "V", "V", "V", "V", "V", "V", "Si", "Si", "Si", "Si", "Si", "Co", "Co", "Co", "Co", "Co", "Co", "Co", "Co", "Co", "Co", "Si", "Si", "Si", "Si", "Si", "V", "V", "V", "V", "V", "V", "V", "V", "V", "V", "Si", "Si", "Si", "Si", "Si", "Co", "Co", "Co", "Co", "Co", "Co", "Co", "Co", "Co", "Co", "Si", "Si", "Si", "Si", "Si", "V", "V", "V", "V", "V", "V", "V", "V", "V", "V", "Si", "Si", "Si", "Si", "Si", "Co", "Co", "Co", "Co", "Co"], "cartesian_positions_angstrom": [[-0.486, 5.027, -14.866], [-5.274, 9.855, -14.873], [1.915, 2.625, -14.786], [-7.716, 12.263, -14.784], [-2.898, 7.436, -14.801], [-1.34, 8.948, -14.492], [-6.207, 13.804, -14.393], [1.059, 6.547, -14.437], [-3.734, 11.387, -14.432], [3.443, 4.161, -14.31], [-0.558, 2.562, -14.139], [-5.292, 7.327, -14.166], [-7.808, 9.789, -14.059], [-10.207, 12.214, -14.034], [-2.991, 4.961, -14.049], [1.342, 4.481, -13.081], [-3.366, 9.281, -13.121], [-5.74, 11.768, -13.031], [-0.932, 6.958, -13.055], [-8.211, 14.238, -12.879], [-5.823, 9.31, -12.785], [-1.044, 4.462, -12.695], [-8.226, 11.806, -12.595], [1.327, 2.107, -12.6], [-3.274, 6.881, -12.497], [-5.149, 5.725, -12.391], [-9.727, 10.288, -12.294], [-7.047, 7.525, -12.259], [-2.38, 2.777, -12.22], [-0.407, 0.926, -12.062], [-4.769, 8.036, -11.309], [-3.679, 4.413, -11.24], [-7.972, 9.396, -11.246], [-10.772, 11.797, -10.985], [-4.673, 10.471, -10.992], [-2.071, 7.984, -10.9], [-6.849, 12.879, -10.909], [0.296, 5.361, -10.898], [2.48, 3.285, -10.848], [-2.147, 10.25, -10.36], [-1.306, 2.283, -10.184], [-1.991, 5.861, -9.96], [-6.43, 10.137, -9.346], [2.078, 4.296, -8.603], [-2.017, 8.042, -8.574], [-5.945, 7.892, -8.493], [-10.102, 11.419, -8.509], [-6.166, 12.807, -8.458], [-1.868, 4.002, -8.373], [-4.057, 12.035, -7.175], [-8.12, 12.102, -7.137], [0.009, 7.995, -7.135], [4.024, 3.996, -7.12], [-3.966, 7.988, -7.072], [0.135, 4.034, -7.055], [-7.998, 10.045, -5.718], [-8.084, 14.068, -5.651], [-3.996, 5.979, -5.672], [-4.046, 10.034, -5.698], [0.031, 1.993, -5.685], [0.013, 6.031, -5.656], [-2.007, 10.033, -4.257], [-6.02, 10.033, -4.257], [2.007, 6.02, -4.257], [-2.007, 6.02, -4.257], [-6.02, 14.047, -4.257], [2.007, 2.007, -4.257], [-6.02, 8.027, -2.838], [-6.02, 12.04, -2.838], [-2.007, 4.013, -2.838], [-2.007, 8.027, -2.838], [-10.033, 12.04, -2.838], [2.007, 4.013, -2.838], [0.0, 8.027, -1.419], [-4.013, 8.027, -1.419], [4.013, 4.013, -1.419], [0.0, 4.013, -1.419], [-4.013, 12.04, -1.419], [-8.027, 12.04, -1.419], [-4.013, 6.02, 0.0], [-4.013, 10.033, 0.0], [0.0, 2.007, 0.0], [0.0, 6.02, 0.0], [-8.027, 10.033, 0.0], [-8.027, 14.047, 0.0], [2.007, 6.02, 1.419], [-2.007, 6.02, 1.419], [-6.02, 14.047, 1.419], [2.007, 2.007, 1.419], [-2.007, 10.033, 1.419], [-6.02, 10.033, 1.419], [-2.007, 4.013, 2.838], [-2.007, 8.027, 2.838], [-10.033, 12.04, 2.838], [2.007, 4.013, 2.838], [-6.02, 8.027, 2.838], [-6.02, 12.04, 2.838], [4.013, 4.013, 4.257], [0.0, 4.013, 4.257], [-4.013, 12.04, 4.257], [-8.027, 12.04, 4.257], [0.0, 8.027, 4.257], [-4.013, 8.027, 4.257], [0.028, 2.035, 5.645], [-0.07, 6.011, 5.724], [-8.013, 10.066, 5.664], [-7.988, 14.043, 5.674], [-3.966, 6.002, 5.71], [-3.995, 9.981, 5.673], [2.011, 5.98, 6.996], [-1.969, 9.843, 7.076], [-9.985, 10.231, 7.11], [2.045, 2.104, 7.064], [-6.011, 10.061, 7.08], [-2.054, 5.966, 7.277], [-6.235, 7.919, 8.369], [-5.909, 12.195, 8.485], [-10.328, 12.242, 8.568], [2.445, 4.072, 8.562], [-2.062, 3.705, 8.76], [-1.838, 8.301, 9.151], [-2.298, 5.874, 9.588], [0.191, 2.936, 9.643], [-8.037, 12.787, 9.698], [-4.235, 7.482, 9.708], [-7.342, 10.319, 9.769], [0.308, 6.089, 10.009], [-3.945, 10.966, 10.038], [0.019, 0.606, 10.128], [-5.864, 11.8, 10.911], [1.608, 4.33, 10.899], [-3.121, 9.109, 11.025], [-8.541, 14.449, 11.171], [-1.191, 7.327, 11.176], [-3.433, 4.579, 11.243], [-10.606, 11.612, 11.408], [-1.118, 2.058, 11.494], [-5.782, 6.759, 11.514], [-8.391, 9.255, 11.567], [-1.022, 4.551, 11.74], [-5.839, 9.276, 11.825], [1.379, 2.008, 11.913], [-8.312, 11.661, 11.976], [-3.439, 6.841, 12.011], [0.941, 6.596, 12.809], [-3.78, 11.288, 12.868], [3.438, 4.102, 12.92], [-6.314, 13.767, 12.917], [-1.33, 8.888, 12.982], [1.001, 4.132, 13.134], [-6.213, 11.316, 13.148], [-3.795, 8.916, 13.223], [-8.664, 13.727, 13.296], [-1.398, 6.487, 13.285], [-2.932, 4.96, 13.627], [-0.535, 2.589, 13.618], [-10.201, 12.214, 13.684], [-7.75, 9.781, 13.678], [-5.339, 7.391, 13.671], [-2.952, 7.378, 14.568], [-5.37, 9.782, 14.52], [-7.747, 12.158, 14.549], [1.822, 2.595, 14.543], [-0.518, 4.939, 14.535], [-4.458, 5.86, 15.019], [-6.896, 8.24, 14.981], [-9.304, 10.659, 14.975], [0.311, 1.062, 14.999], [-2.075, 3.423, 14.959], [-2.857, 9.854, 15.328], [-5.302, 12.264, 15.274], [-7.694, 14.703, 15.334], [1.932, 5.041, 15.288], [-0.466, 7.482, 15.335], [-4.882, 7.867, 16.389], [-7.288, 10.26, 16.38], [-9.697, 12.684, 16.352], [-0.077, 3.055, 16.388], [-2.45, 5.442, 16.372], [-2.478, 7.849, 16.733], [-4.885, 10.262, 16.691], [-7.296, 12.666, 16.707], [2.328, 3.041, 16.706], [-0.062, 5.453, 16.697], [-4.964, 5.372, 17.159], [-7.373, 7.772, 17.13], [-9.773, 10.173, 17.13], [-0.154, 0.551, 17.144], [-2.554, 2.965, 17.129], [-3.344, 9.406, 18.036], [-5.744, 11.803, 18.02], [-8.157, 14.215, 18.021], [1.475, 4.589, 18.023], [-0.924, 6.992, 18.036], [-5.834, 6.918, 18.475], [-8.23, 9.312, 18.468], [-10.634, 11.725, 18.445], [-1.012, 2.098, 18.466], [-3.412, 4.51, 18.465], [-3.434, 6.91, 18.813], [-5.827, 9.315, 18.791], [-8.235, 11.711, 18.794], [1.39, 2.086, 18.794], [-1.011, 4.5, 18.791], [-1.419, 8.917, 19.863], [-3.824, 11.325, 19.873], [-6.233, 13.722, 19.846], [3.407, 4.087, 19.844], [0.986, 6.505, 19.846], [-3.822, 8.927, 20.201], [-6.223, 11.32, 20.182], [-8.629, 13.726, 20.178], [1.008, 4.102, 20.181], [-1.416, 6.519, 20.191], [-5.351, 7.4, 20.637], [-7.747, 9.793, 20.627], [-10.152, 12.198, 20.61], [-0.522, 2.577, 20.614], [-2.942, 4.995, 20.625], [-2.96, 7.382, 21.531], [-5.366, 9.786, 21.538], [-7.769, 12.179, 21.507], [1.868, 2.55, 21.505], [-0.55, 4.962, 21.485], [-4.49, 5.856, 21.957], [-6.893, 8.26, 21.973], [-9.297, 10.649, 21.94], [0.344, 1.023, 21.927], [-2.08, 3.434, 21.926], [-2.878, 9.876, 22.295], [-5.276, 12.259, 22.274], [-7.686, 14.676, 22.266], [1.967, 5.041, 22.265], [-0.469, 7.474, 22.273], [-4.884, 7.866, 23.366], [-7.306, 10.264, 23.384], [-9.682, 12.667, 23.319], [-0.056, 3.055, 23.293], [-2.452, 5.455, 23.311], [-2.483, 7.861, 23.694], [-4.89, 10.263, 23.701], [-7.271, 12.666, 23.649], [2.327, 3.025, 23.674], [-0.044, 5.45, 23.618], [-4.97, 5.378, 24.124], [-7.389, 7.788, 24.145], [-9.753, 10.155, 24.111], [-0.132, 0.515, 24.079], [-2.547, 2.953, 24.088]]}}], "notes_on_the_results": {"notes": ["at hole barriers under 0.02 eV the Fermi level is inside r²SCAN's own valence band, whose holes may hold the barrier up", "the search could add or remove atoms at the chemical potentials given, as if from a reservoir, and the interface energy includes what that gained; had the two crystals been their only source, with pure elements left over, the same cells would give 2.09 J/m², or less if those elements reacted in turn"]}, "run_times": ["structure search with the learned potential PET-MAD, 3 runs (190 to 249 atoms): 1,122 to 1,722 s each on 16 vCPUs (AMD EPYC).", "r²SCAN relaxation in our DFT code (190 atoms): 585 s on 16 vCPUs (AMD EPYC).", "r²SCAN single point in our DFT code (190 atoms): 304 s on 60 vCPUs (AMD EPYC).", "r²SCAN relaxation in our DFT code, 2 runs (236 to 249 atoms): 258 to 314 s each on 60 vCPUs (AMD EPYC).", "r²SCAN single point in our DFT code, 2 runs (236 to 249 atoms): 270 to 371 s each on 60 vCPUs (AMD EPYC)."]}